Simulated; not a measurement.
{"step": "Co(CO)4* → Co(CO)3* + CO*", "covered_by": "Cl*, 9 in the cell, or 8.1 a nm²", "face": "CoSi₂(111)", "about": "Part of a network of reactions for the thermal atomic layer deposition of CoSi2 on itself. The slab was cut from the crystal at rev-vdW-DF2's lattice (a = 5.349 Å), and is 10.7 Å thick, with its lowest 50% of atoms held and Si outermost. In rev-vdW-DF2 it had the lowest surface energy of 18 endings of 9 low-index faces that aren't polar, each in its smallest cell, at chemical potentials midway between those of the film's equilibria with its two neighbouring solids. In rev-vdW-DF2's tests of this slab with Cl, CO and an adatom, a finer k-mesh than the energies' moved an energy of adsorption by up to 0.02 eV (1.6%), a wider cell (where the site was the same) by 0.01 eV (1.2%), and more held layers by 0.09 eV (7.5%), where the percentages are of those energies' mean size.", "method": "Plane-wave PAW DFT in our DFT code. rev-vdW-DF2 made the structures and vibrations, from starts that learned potentials proposed, and r²SCAN+rVV10, optB88-vdW and RPBE are single points on those structures. optB88-vdW is close kin to rev-vdW-DF2, so their agreement shows little. RPBE has no dispersion, so it binds large fragments too weakly, to the slab and to each other. A star marks what is adsorbed. Energies are electronic, with no zero-point energy unless they say so. PET-MAD ran with D3 dispersion. The slab is Co36Si72, with its lowest 54 atoms held, in a cell of 1.12 nm² by 30 Å, with a dipole correction. Its k-mesh is 2×2 shifted for structures and 3×3 shifted for energies, which are extrapolated from a Gaussian smearing of 0.2 eV. Each energy had a search for lower electronic states. rev-vdW-DF2's also tested for a magnet, and the other methods have spin only where it found one. In a bond or a structure the slab's atoms are marked (s) and the layer's (l), and z is from the slab's highest atom under the layer alone. Atoms count as bonded within 1.22 times the sum of their covalent radii plus 0.1 Å, and hollows of different stacking aren't told apart. Wavenumbers are with the slab held still, so by the reduced mass the stretch of a bond to one of its atoms is too low, by up to about half where that atom is much the lighter. The layer is held still too, so the stretch of a heavy atom's bond to one of its light atoms can be several times too low. The layer's copies are spectators, and whatever the equation names is added to them. Every structure has that same count, which stay whole on the slab but are arranged anew, and its energy is taken against the layer alone, as its own search arranged it, which needn't be the lowest way. What is added can squeeze the spectators into the rest of a small cell, which can cost more than on a wide face at this coverage. Only a metal atom that is added, bare or in a complex, may bond to spectators, and not if one of its ligands is their like. Any other bond to one counts as another species, and so as another step. Whether such a layer would form, or last at a process's temperature, isn't tested here. Each reactant and product is at its lowest found, in a cell of its own with the whole layer. But Co(CO)4* was sought by landing the free molecule, so a lower form may lie behind a barrier. A path may pass through such a form, and the values still count from the given one.", "the_layer_alone_in_rev-vdW-DF2": {"copies_by_their_bonds": {"Cl to 1 Si": 9}, "it_rebuilds_the_face": "It moves atoms of the slab by up to about 0.9 Å."}, "search": "The learned potential PET-MAD began 18 scans and 40 guesses with the bonds half made, tried tops in 64 further arrangements of the spectators, and refined the lowest. DFT tried 3 of its lowest paths, and a lower one may exist. Moves between sites, of the spectators too, are taken to be faster than the step.", "known_errors": ["Against 15 barriers of small molecules on Ru, Rh, Ir and NiAl, derived from measurements (three are those of functionals that match molecular beams, one of them RPBE), the mean absolute error was 0.41 eV (46% of the mean size) in rev-vdW-DF2, 0.50 (55%) in r²SCAN+rVV10, 0.35 (39%) in optB88-vdW and 0.16 (18%) in RPBE. On average rev-vdW-DF2 put the 7 from the gas 0.56 eV (77%) too low, the 5 splittings on the surface 0.29 eV (31%) too low and the 3 recombinations 0.28 eV (22%) too high. In rev-vdW-DF2, 29 differences between them of over 0.2 eV (0.87 on average) were 58% off, and 86% had the right sign. So rev-vdW-DF2 missed our pass mark (0.2 eV and 25%, with differences under 50% off and 85% right in sign). RPBE met it. Trends between faces are barely tested. No measured case had a halogen, a precursor or a large ligand, or was on Mo or a silicide.", "In all 26 whole reactions that were checked against tabulated enthalpies (of metal halides, carbonyls and RuO₄), all four methods put the way from the gaseous precursor to the film too far uphill, by a mean 1.6 to 1.9 eV a molecule (47% to 57% of the mean size). Their spread doesn't show this error, and how it's shared among the steps is unknown.", "That check is of clean faces. Among spectators only two values were checked, water's binding among O on Ru and CO's barrier to burning among O on Rh (with 0.44 of a layer, against the measured 0.5), and the mean absolute error was 0.18 eV (20% of the mean size) in rev-vdW-DF2, 0.33 (37%) in r²SCAN+rVV10, 0.18 (21%) in optB88-vdW and 0.27 (30%) in RPBE. These are too few for a pass.", "A lower arrangement may exist. A fragment that is no step's reactant has seldom had such a start.", "Of 161 random states and tops on covered faces, a search twice as long from another seed found one lower by over 0.1 eV for 29 (18%), by 1.12 eV at most, and only a higher one for 25. It found one for 1 of the 2 that had none.", "In 14 random cases with no spin in the narrower cells, VASP's r²SCAN+rVV10 gave the saddles' heights over their two ends within 0.008 eV of this program's on average (1.0% of their mean size), and 0.04 eV at worst."], "outcome": "The top is a saddle that was converged on DFT's forces, with a negative curvature along its mode. DFT relaxations from its two sides gave the structures before and after it. Those could stop at 0.05 eV/Å, so either may be a shelf and no true minimum.", "top_above_the_reactants_eV": {"covered": {"rev-vdW-DF2": 1.2, "r²SCAN+rVV10": 1.0, "optB88-vdW": 1.13, "RPBE": 1.39, "range": "0.39 eV, 33% of their mean size (0.20 eV without RPBE)"}}, "top_above_the_free_molecule_eV": {"covered": {"rev-vdW-DF2": 0.86, "r²SCAN+rVV10": 0.6, "optB88-vdW": 0.64, "RPBE": 1.56, "range": "0.96 eV, 105% of their mean size (0.26 eV without RPBE)", "signs": "agree"}}, "rates": {"about": "By transition-state theory, at kT/h over the highest in free energy of the top and the two sides, with no tunnelling, diffusion or count of equivalent paths. Where two fragments meet, a constant is per site, and is to be multiplied by both coverages. The adsorbate's atoms vibrate harmonically on a rigid slab, with imaginary modes and those under 50 cm⁻¹ raised to that, which understates the entropy of what is loosely bound. They leave out the layer's own vibrations and the entropy of its arrangements. The products apart have no energy here, so no rise to them is counted.", "°C": [200, 300, 400], "forward": {"rev-vdW-DF2_zero_point_change_to_the_top_eV": -0.06, "rev-vdW-DF2_prefactor_over_the_top_at_300_°C_per_s": "2.6e+13", "log10_rate_constant_per_s": {"rev-vdW-DF2": [1.2, 3.4, 5.0], "r²SCAN+rVV10": [3.4, 5.2, 6.5], "optB88-vdW": [1.9, 4.0, 5.5], "RPBE": [-0.8, 1.7, 3.5], "range": [4.2, 3.5, 3.0], "range_without_RPBE": [2.2, 1.8, 1.5]}}, "from_the_gas": {"about": "Of an ideal gas that is trapped at every collision, and then either leaves or takes this step, on 15 sites a nm². It assumes a free way to where the path begins, which may be a ready hole in the layer, so the real chance may be orders of magnitude lower.", "collisions_per_site_and_s_at_10_Pa": [6200.0, 5600.0, 5200.0], "log10_chance_per_collision_if_the_way_in_is_free": {"rev-vdW-DF2": [-12.7, -10.9, -9.7], "r²SCAN+rVV10": [-9.9, -8.6, -7.7], "optB88-vdW": [-10.4, -9.0, -8.0], "RPBE": [-20.2, -17.1, -14.9], "range": [10.3, 8.5, 7.2], "range_without_RPBE": [2.8, 2.3, 2.0]}}}, "in_rev-vdW-DF2": {"apart": {"Co(CO)4*": "it lies clear of the slab"}, "along_the_path": {"before": {"eV_against_the_top_on_the_structures_mesh": -1.03, "parting_Co1–C6_Å": 1.81, "bonded": "it lies clear of the slab; Co to a spectator's Cl"}, "top": {"eV_against_the_top_on_the_structures_mesh": 0.0, "parting_Co1–C6_Å": 2.84, "bonded": "it lies clear of the slab; Co to a spectator's Cl"}, "after": {"eV_against_the_top_on_the_structures_mesh": -0.3, "parting_Co1–C6_Å": 4.43, "bonded": "it lies clear of the slab; Co to a spectator's Cl (×2)"}}, "at_the_top": {"bonds_to_the_slab_Å": "none, and the nearest contact is 4.38 Å", "own_bonds_Å": {"Co1–C2": 1.82, "C2–O3": 1.15, "Co1–C4": 1.82, "C4–O5": 1.15, "C6–O7": 1.14, "Co1–C8": 1.81, "C8–O9": 1.15}, "bader_charge_e": 0.37, "bader_charges_e": {"Co1": 0.79, "C2": 0.94, "O3": -1.09, "C4": 0.97, "O5": -1.09, "C6": 1.11, "O7": -1.12, "C8": 0.95, "O9": -1.09}, "work_function_eV": {"the_layer_alone": 5.96, "with_it": 5.56}, "moment_of_the_cell_μB": 1.54, "wavenumbers_cm-1": "91i 22 29 33 39 49 59 62 73 79 91 109 121 221 300 320 331 404 435 440 441 458 498 2000 2003 2032 2095", "to_the_nearest_spectators_Å": ["Co1–Cl(l) 2.38", "C6–Cl(l) 3.05", "C4–Cl(l) 3.24"], "structure_Å": "Co1 0.00 0.00 4.23; C2 -0.32 -1.70 4.77; O3 -0.44 -2.75 5.23; C4 1.79 -0.06 4.53; O5 2.86 -0.16 4.93; C6 -2.83 -0.17 4.48; O7 -3.60 -0.72 5.12; C8 -0.38 1.19 5.54; O9 -0.55 1.87 6.45; Cl(l) -0.36 1.17 2.18; Cl(l) -4.15 1.09 2.04; Cl(l) 3.51 1.07 2.04"}}, "notes": ["On the clean face's lowest proposed path DFT found no saddle, as it only falls towards the products, so there is no top to compare.", "Co(CO)4* is bound differently on the clean face (Co to 1 Co and 1 Si; C to 1 Co and 1 Si; O to 1 Si), so the two faces' values are of unlike states.", "In RPBE the reactant lies above the free molecule at this structure, so barriers and rates from that state mean little there."], "doubts": ["Some of these results are doubtful; see the notes after them."], "notes_on_the_results": {"doubts": ["Co(CO)4*, with the layer, moves an atom of the slab by about 0.93 Å, so it doesn't simply lie on the face as that was cut.", "The top, with the layer, moves an atom of the slab by about 0.94 Å, so it doesn't simply lie on the face as that was cut."]}, "run_times": ["a search for a fragment's layers with the learned potential PET-MAD (126 atoms): 2,509 s on 16 vCPUs (AMD EPYC).", "anneals by molecular dynamics, and relaxations with a learned potential, and not DFT (117 atoms): 111 s on one shared H100.", "relaxations with a learned potential, and not DFT (117 atoms): 1 s on one shared H100.", "rev-vdW-DF2 relaxation of a slab in our DFT code, 2 runs (117 atoms): 76 to 165 s each on 16 vCPUs (AMD EPYC).", "rev-vdW-DF2 single point on a slab in our DFT code, with a search for lower electronic states, 3 runs (117 atoms): 38 to 886 s each on 16 vCPUs (AMD EPYC, Intel Xeon).", "a search for a fragment's poses with the learned potential PET-MAD (117 atoms): 2,709 s on 16 vCPUs (AMD EPYC).", "a search for a step's saddles with the learned potential PET-MAD, 2 runs (117 to 126 atoms): 1,729 to 2,520 s each on 16 vCPUs (AMD EPYC).", "a search for a fragment's poses among spectators with the learned potential PET-MAD (126 atoms): 2,443 s on 16 vCPUs (AMD EPYC).", "rev-vdW-DF2 search for a saddle and its ends in our DFT code, with the learned potential PET-MAD choosing the steps (126 atoms): 10,368 s on 16 vCPUs (Intel Xeon).", "r²SCAN+rVV10 single point on a slab in our DFT code, with a search for lower electronic states (117 atoms): 446 s on 16 vCPUs (Intel Xeon).", "optB88-vdW single point on a slab in our DFT code, with a search for lower electronic states (117 atoms): 86 s on 16 vCPUs (Intel Xeon).", "RPBE single point on a slab in our DFT code, with a search for lower electronic states (117 atoms): 162 s on 16 vCPUs (Intel Xeon).", "rev-vdW-DF2 single point on a slab in our DFT code, with a search for lower electronic states (126 atoms): 300 s on 32 vCPUs (Intel Xeon).", "r²SCAN+rVV10 single point on a slab in our DFT code, with a search for lower electronic states (126 atoms): 230 s on 32 vCPUs (AMD EPYC).", "optB88-vdW single point on a slab in our DFT code, with a search for lower electronic states (126 atoms): 221 s on 32 vCPUs (AMD EPYC).", "RPBE single point on a slab in our DFT code, with a search for lower electronic states (126 atoms): 227 s on 32 vCPUs (Intel Xeon).", "rev-vdW-DF2 force constants of an adsorbate by finite differences in our DFT code, 2 runs (126 atoms): 1,125 to 1,755 s each on 16 vCPUs (AMD EPYC, Intel Xeon)."]}